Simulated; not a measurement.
{"formula": "MgTe", "space_group": "P6_3mc", "property": "relaxed structure and ground state", "method": {"name": "r²SCANh", "program": "dft", "in_general": "The crystal is relaxed with density functional theory in a plane-wave PAW code, using r²SCANh, a hybrid of r²SCAN with a tenth of exact exchange, with spin. DFT starts from a learned potential's guess (PET-MAD or PET-OMat) where that lies near the starting structure, and from the starting structure too where the guess goes far. A few collinear magnetic orders are tried wherever a moment survives, and the relaxation keeps the starting symmetry unless such an order lowers it. All this is at 0 K, for perfectly ordered crystals, without zero-point energy, spin–orbit coupling, a Hubbard U or long-range dispersion forces. Here r²SCAN relaxes each crystal first and searches its magnetic orders. r²SCANh then relaxes it again on a coarser k-mesh, and its energy is corrected to the usual mesh by the change that r²SCAN shows between the two. That leaves an error of about 2 meV per atom in an insulator, and up to 20 in a metal. Where both functionals give a crystal no moments and a gap of over 0.15 eV, and r²SCAN shows that the coarser mesh displaces its structure, that is corrected in the same way.", "caveats": ["Spin–orbit coupling, which is left out, may narrow this gap. In our tests on 257 tellurides, pooled over methods from PBE and r²SCAN to hybrids and G₀W₀, it took 0.2 eV off the gap in the median, and up to 0.6."]}, "structure": {"cell": {"a": 4.575, "c": 7.425}, "sites": [["Mg", "2b", "1/3", "2/3", 0], ["Te", "2b", "1/3", "2/3", 0.3769]], "relaxed_in": "r²SCANh", "starting_structure": "a measured one from the Crystallography Open Database", "before_relaxation": {"space_group": "P6_3mc", "cell": {"a": 4.54, "c": 7.395}, "sites": [["Mg", "2b", "1/3", "2/3", 0], ["Te", "2b", "1/3", "2/3", 0.37]]}}, "values": {"volume_Å3_per_atom": 33.65, "density_g_per_cm3": 3.75, "formation_energy_eV_per_atom": -1.106, "band_gap_eV": 3.65, "least_direct_gap_eV": 3.65, "magnetic_order": "none"}, "measured": ["Measured at an unlisted temperature: a = 4.540 Å and c = 7.395 Å (Klemm and Wahl, Zeitschrift für anorganische und allgemeine Chemie 266, 289, 1951; COD 1538744). The relaxed volume is 2.0% larger. In the measured cell, the relaxed fractional coordinates put every atom within 0.03 Å of its measured place."], "notes_on_the_results": {"notes": ["Relaxed MgTe: space group P6_3mc, 4 atoms in the primitive cell, 33.65 Å³ per atom, 3.75 g/cm³", "Neighbours: Mg has 4 Te at 2.80 Å [MgTe₄ tetrahedron]. Te has 4 Mg at 2.80 Å.", "Formation energy: −1.106 eV per atom, from hcp Mg (space group P6_3/mmc) and trigonal Te (space group P3_121).", "Magnetism: no moments.", "r²SCAN had relaxed the crystal to 33.82 Å³ per atom.", "Band gap (r²SCANh): 3.65 eV, direct, at Γ. Spin–orbit coupling, which is left out, may narrow this gap. In our tests on 257 tellurides, pooled over methods from PBE and r²SCAN to hybrids and G₀W₀, it took 0.2 eV off the gap in the median, and up to 0.6. On this structure r²SCAN's gap is 3.17 eV, and direct."]}, "run_times": {"this_calculation": ["r²SCAN single point, 4 runs (4 atoms): from 2 s (320 k-points) to 5 s (48 k-points) on 4 vCPUs, summing to 15 s.", "r²SCAN relaxation (4 atoms, 75 k-points, 4 steps): 4 s on 4 vCPUs (AMD EPYC).", "r²SCANh relaxation (4 atoms, 48 k-points, 3 steps): 19 s on 16 vCPUs (AMD EPYC).", "r²SCAN single point with band energies, 2 runs (4 atoms, 75 k-points): 5 s (bands at 60 k-points) and 5 s (bands at 3 k-points) on 4 vCPUs.", "r²SCANh single point with band energies (4 atoms, 48 k-points, bands at 3 k-points): 8 s on 16 vCPUs (AMD EPYC).", "Together these used 9.1 vCPU-minutes."]}}